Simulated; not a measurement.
{"formula": "Ba2Y2Zn8O13", "space_group": "Cm", "property": "band gap", "method": {"name": "HSE06, without phonons or spin–orbit coupling, but for the values that name the coupling", "program": "dft", "known_error": "In our tests on 31 oxides and halides of Zn, Cd, Ga, In, Ge, Sn or Sb, HSE06's gap was nearly always narrower than the measured one, by 0.55 eV on average."}, "caution": "The crystal's structure or ground state is in some doubt; see the notes after the results.", "values": {"band_gap_eV": 3.21, "gap_type": "direct", "valence_top_at": "Γ", "conduction_bottom_at": "Γ", "least_direct_gap_eV": 3.21, "band_gap_with_spin_orbit_eV": 3.21}, "structure": {"cell": {"a": 10.97, "b": 6.388, "c": 10.146, "beta": 90.23}, "sites": [["Ba", "2a", 0, 0, 0], ["Ba", "2a", 0.3312, 0, 0.4948], ["Y", "2a", 0.3061, 0, 0.1337], ["Y", "2a", 0.9953, 0, 0.6271], ["Zn", "2a", 0.5038, 0, 0.785], ["Zn", "2a", 0.6582, 0, 0.5516], ["Zn", "2a", 0.6858, 0, 0.065], ["Zn", "2a", 0.8381, 0, 0.3066], ["Zn", "4b", 0.0712, 0.2502, 0.3147], ["Zn", "4b", 0.2509, 0.2391, 0.8078], ["O", "2a", 0.1717, 0, 0.281], ["O", "2a", 0.1905, 0, 0.7101], ["O", "2a", 0.6616, 0, 0.2515], ["O", "2a", 0.674, 0, 0.7493], ["O", "2a", 0.8258, 0, 0.4964], ["O", "4b", 0.0486, 0.2704, 0.5032], ["O", "4b", 0.2091, 0.2314, -0.0024], ["O", "4b", 0.4174, 0.2591, 0.2154], ["O", "4b", 0.4294, 0.2631, 0.7912]], "relaxed_in": "r²SCAN", "starting_structure": "a calculated one from the Materials Project"}, "ground_state": {"method": "r²SCAN", "program": "dft", "energy_above_hull_meV_per_atom": 45, "band_gap_eV": 2.08, "magnetic_order": "none"}, "notes_on_the_results": {"notes": ["Spin–orbit coupling doesn't change the gap in r²SCAN on this structure, and so is taken not to change HSE06's.", "The remaining notes are on the crystal's structure and ground state.", "The crystal's relaxation moved far from the starting structure."]}, "run_times": {"this_property": ["HSE06 single point with band energies (25 atoms, 30 k-points, bands at 4 k-points): 42 s on 16 vCPUs (AMD EPYC).", "r²SCAN+SOC single point with band energies (25 atoms, 30 k-points, with a search for the band edges over many further k-points): 2.2 min on 16 vCPUs (AMD EPYC).", "Together these used 47 vCPU-minutes.", "Of these, the runs added for a study of the band edges with spin–orbit coupling (methods run: r²SCAN+SOC) used 35 vCPU-minutes.", "A calculation may also rest on runs that weren't added for it."]}}